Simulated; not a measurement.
{"formula": "ScAl2Si", "space_group": "I4/mmm", "property": "relaxed structure and formation energy", "method": {"name": "r²SCAN", "program": "dft", "known_error": "On alloys and other crystals with few anions or none in our tests, it missed measured formation enthalpies by 0.05 eV per atom and volumes by 1.5% on average. Its competing phases and elements may have used any of our builds. Put on one zero, their energies agreed within 0.13 meV per atom in nine of ten, but about one magnetic run in fifty ended in another state."}, "notes": ["A learned potential took the relaxation's first steps, and DFT finished it. No distortion of lower symmetry was looked for, except any that an order of spins or orbitals brings, so the crystal may be unstable against one.", "The hull is built from a list of measured and predicted phases of these elements, in the same method. Most of those were relaxed by a learned potential and then loosely by DFT, which in a few left the potential's cell as it was.", "In our tests the cohesive energies of 22 transition metals missed by 0.4 eV per atom on average, and a compound carries its elements' errors in proportion.", "The states at the Fermi level are averaged over about 0.1 eV.", "The formation energy is relative to hcp Sc (ferromagnetic in r²SCAN, unlike the real metal; the moments lower that metal by about 40 meV per Sc atom), fcc Al and diamond Si.", "Our list of phases has no other structure of this formula, so none was compared."], "values": {"formation_energy_eV_per_atom": -0.401, "energy_above_hull_meV_per_atom": 72, "cohesive_energy_eV_per_atom": 4.37, "band_gap_eV": 0.0, "states_at_fermi_level_per_eV_per_atom": 0.27, "unenhanced_sommerfeld_coefficient_mJ_per_K2_per_mol_of_atoms": 0.63, "density_g_per_cm3": 3.17, "volume_Å3_per_atom": 16.64, "magnetic_order": "none", "dimensions_of_bonding": 3, "is_polar": false, "nearest_neighbours_Å": {"Al–Al": 2.72, "Sc–Si": 2.72}, "neighbours": {"Sc": "4 Si at 2.72 Å and 8 Al at 2.96 Å [cuboctahedron]", "Al": "4 Al at 2.72 Å, 4 Sc at 2.96 Å and 4 Si at 2.96 Å [cuboctahedron]", "Si": "4 Sc at 2.72 Å and 8 Al at 2.96 Å [cuboctahedron]"}, "shortest_distances_of_other_pairs_Å": {"Sc–Sc": 3.84, "Si–Si": 3.84}, "lowest_mixture_of_other_formulas": [{"formula": "Sc2Al3Si2", "space_group": "C2/m", "share_of_atoms": 0.583, "formation_energy_eV_per_atom": -0.537, "structure_is_by_analogy": true}, {"formula": "ScAl3", "space_group": "Pm-3m", "share_of_atoms": 0.333, "formation_energy_eV_per_atom": -0.481, "structure_is_from": "the Materials Project"}, {"formula": "Si", "share_of_atoms": 0.083}], "energy_above_that_mixture_meV_per_atom": 72}, "structure": {"cell": {"a": 3.842, "c": 9.021}, "sites": [["Sc", "2a", 0, 0, 0], ["Al", "4d", 0, 0.5, 0.25], ["Si", "2b", 0, 0, 0.5]], "relaxed_in": "r²SCAN", "before_relaxation": {"source": "a calculated one from the Alexandria database", "space_group": "I4/mmm", "cell": {"a": 3.854, "c": 9.069}, "sites": [["Sc", "2a", 0, 0, 0], ["Al", "4d", 0, 0.5, 0.25], ["Si", "2b", 0, 0, 0.5]]}}, "notes_on_the_results": {"notes": ["The relaxed crystal is itself among the listed phases, one from Alexandria.", "No lower state came from starting with parallel or opposed spins."]}, "run_times": {"relaxation_and_ground_state": ["The learned potential PET-MAD, first guess at the structure, which DFT may not use (4 atoms): 15 s on 4 vCPUs (Intel Xeon).", "r²SCAN single point, 7 runs: from 5 s (4 atoms, 147 k-points, spin-polarised) to 11 s (8 atoms, 256 k-points, spin-polarised, light settings) on 4 vCPUs (AMD EPYC), summing to 52 s.", "r²SCAN relaxation (4 atoms, 576 k-points, 5 steps): 9 s on 4 vCPUs (AMD EPYC).", "r²SCAN relaxation (4 atoms, 3,200 k-points, 5 steps): 10 s on 16 vCPUs (AMD EPYC).", "r²SCAN single point with band energies (4 atoms, 600 k-points, bands at 278 k-points): 9 s on 4 vCPUs (AMD EPYC).", "Together these used 8.3 vCPU-minutes."]}}